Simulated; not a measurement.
{"formula": "Ag2Nb4O11", "space_group": "R-3c", "property": "electric field gradients and quadrupole couplings", "method": {"name": "r²SCAN", "program": "dft", "known_error": "In our tests on 74 crystals, 83 quadrupole couplings of various elements lay typically 10% from the measured ones, and within 25% four times in five, though small ones can be far off."}, "notes": ["The gradients are for atoms at rest. Vzz is the tensor's principal value of largest size. A coupling is the size of eQVzz/h, for the isotope's tabulated quadrupole moment Q (Stone, IAEA, INDC(NDS)-0833, 2021). A site's number counts its element's sites in the structure's order.", "The remaining notes are on the crystal's structure and ground state.", "A measured crystal that otherwise matches it is reported with a distortion to a lower symmetry, which the calculated one lacks.", "r²SCAN puts Cu's and Ag's filled d levels too high, so such a compound's gap is typically 0.8 to 1.5 eV too narrow, and can close."], "structure": {"cell": {"a": 6.218, "c": 36.953}, "sites": [["Ag", "12c", 0, 0, 0.1702], ["Nb", "6b", 0, 0, 0], ["Nb", "18e", 0.3628, 0, 0.25], ["O", "12c", 0, 0, 0.0933], ["O", "18e", 0.7533, 0, 0.25], ["O", "36f", 0.0354, 0.2773, 0.531]], "relaxed_in": "r²SCAN", "starting_structure": "a calculated one from the Materials Project"}, "values": {"sites": {"Ag": {"Vzz_1e21_V_per_m2": 1.79, "asymmetry": 0.0}, "Nb1": {"Vzz_1e21_V_per_m2": -0.29, "asymmetry": 0.0, "Vzz_axis": "along c", "isotope": "93Nb", "quadrupole_coupling_size_MHz": 2.25, "highest_NQR_line_MHz": 0.375}, "Nb2": {"Vzz_1e21_V_per_m2": 12.5, "asymmetry": 0.37, "Vzz_axis": "at right angles to c", "isotope": "93Nb", "quadrupole_coupling_size_MHz": 96.9, "highest_NQR_line_MHz": 16.0}, "O1": {"Vzz_1e21_V_per_m2": -1.8, "asymmetry": 0.0, "isotope": "17O", "quadrupole_coupling_size_MHz": 1.12, "highest_NQR_line_MHz": 0.335}, "O2": {"Vzz_1e21_V_per_m2": 2.53, "asymmetry": 0.22, "isotope": "17O", "quadrupole_coupling_size_MHz": 1.57, "highest_NQR_line_MHz": 0.466}, "O3": {"Vzz_1e21_V_per_m2": 1.29, "asymmetry": 0.68, "isotope": "17O", "quadrupole_coupling_size_MHz": 0.802, "highest_NQR_line_MHz": 0.224}}}, "ground_state": {"method": "r²SCAN", "program": "dft", "energy_above_hull_meV_per_atom": 8, "magnetic_order": "none"}, "notes_on_the_results": {"notes": ["By Löwdin's projections, Nb1's d orbitals hold 2.98 electrons, and dxy + dx²−y² − (dxz + dyz)/2 − dz² is +0.03, with z along the axis of Vzz; Nb2's d orbitals hold 2.99 electrons, and dxy + dx²−y² − (dxz + dyz)/2 − dz² is +0.05, with z along the axis of Vzz. These counts move charge from anions to cations, so they compare only between sites with like neighbours, and to about 0.03 electron. A positive imbalance makes Vzz more positive, but uneven p orbitals, which aren't counted, often outweigh it."]}, "run_times": {"this_property": ["r²SCAN single point with electric field gradients (34 atoms, 100 k-points): 9 s on 16 vCPUs (AMD EPYC).", "r²SCAN single point (34 atoms, 100 k-points): 14 s on 16 vCPUs (AMD EPYC).", "Together these used 6.1 vCPU-minutes."]}}